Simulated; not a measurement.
{"formula": "KMgPO4·H2O", "space_group": "Pmn2_1", "property": "piezoelectric response", "method": {"name": "r²SCAN, from the Berry phases and stresses of strained cells, the Born charges and the vibrations at Γ, at 0 K", "program": "dft", "known_error": "In our tests of r²SCAN on three crystals like wurtzite, d₃₃ was 2 to 20% from the measured one, and a soft crystal's coefficients, or those whose electrons' and atoms' parts largely cancel, can be much further off."}, "notes": ["The coefficients are the independent ones of one domain, in Voigt's notation, with x along a and y in the plane of a and b. e is for a held strain, and d for a free crystal. Both change sign in the inverted crystal.", "The remaining notes are on the crystal's structure and ground state.", "The gap in r²SCAN is typically 20 to 30% too narrow, by our tests."], "structure": {"cell": {"a": 5.575, "b": 8.227, "c": 4.753}, "sites": [["K", "2a", 0, 0.0414, 0], ["Mg", "2a", 0, 0.4831, 0.1261], ["H", "4b", 0.1394, 0.3017, 0.5499], ["P", "2a", 0, 0.7105, 0.5575], ["O", "2a", 0, 0.2887, 0.4278], ["O", "2a", 0, 0.6798, 0.8748], ["O", "2a", 0, 0.8915, 0.4952], ["O", "4b", 0.2204, 0.6239, 0.4174]], "relaxed_in": "r²SCAN", "starting_structure": "a measured one from the Crystallography Open Database"}, "values": {"largest_longitudinal_e_C_per_m2": null, "largest_longitudinal_d_pC_per_N": null, "largest_shear_d_pC_per_N": null, "size_of_hydrostatic_d_pC_per_N": null, "largest_longitudinal_g_mV_m_per_N": null, "largest_thickness_coupling_k2_percent": null, "largest_shear_thickness_coupling_k2_percent": null, "largest_clamped_film_e31f_C_per_m2": null, "largest_harvesting_figure_GPa": null, "e_C_per_m2": null, "d_pC_per_N": null}, "ground_state": {"method": "r²SCAN", "program": "dft", "energy_above_hull_meV_per_atom": 0, "magnetic_order": "none"}, "notes_on_the_results": {"notes": ["No reliable coefficients were found. With the atoms free, the lowest eigenvalue of the elastic constants, which counts a shear's constant twice, is −384.9 GPa, and still −149.5 GPa with the vibrations and strains stiffened by their likely error, so in this method the structure is mechanically unstable. The lowest eigenvalue belongs to the strain ε₅, with x along a and y in the plane of a and b. What the strained cells gave in r²SCAN follows. Those numbers are for a cell that is held in this shape, and don't count as results. Elastic constants, with the atoms free and no field: C₁₁ = 143, C₁₂ = 22.3, C₁₃ = 24.6, C₂₂ = 79.8, C₂₃ = 32.7, C₃₃ = 118, C₄₄ = 30.8, C₅₅ = −192 and C₆₆ = 9.2 GPa. Piezoelectric stress coefficients, with x along a and y in the plane of a and b: e₁₅ = 2.95, e₂₄ = 0.14, e₃₁ = −0.24, e₃₂ = 0.02 and e₃₃ = −0.30 C/m²."]}, "run_times": {"this_property": ["r²SCAN DFPT Γ-point phonons, permittivity and Born charges with their ground state (20 atoms, 48 k-points, further k-points of its own for the field's response): 44 s on 16 vCPUs (AMD EPYC).", "r²SCAN single point with Berry-phase polarisation, 7 runs (20 atoms, 90 k-points): 15 to 18 s each on 4 vCPUs (AMD EPYC), summing to 1.9 min.", "Together these used 19 vCPU-minutes."]}}